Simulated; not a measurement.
{"material": "Ag(001) on SiO₂(111) (α-cristobalite structure)", "family": "metal films on oxides and halides", "design": {"metal": "Ag(001)", "substrate": "cristobalite-SiO2(111)"}, "interface": "Ag(001) on SiO₂(111) (α-cristobalite structure)", "metal_structure": "fcc", "model": "A clean film on a clean face, at 0 K. It is strained to a common cell with at least six of its atoms to a layer, and never to a smaller one or a multiple of that, even where the two lattices match, so it usually meets the face at many different sites. The work of adhesion is the work to part them, or twice the metal's surface energy if that is less. The contact angle follows from it by the Young–Dupré equation.", "method": "r²SCAN+rVV10 with PAW, in the DFT code. The learned potential PET-MAD searched for the face's reconstruction and the film's placing, and DFT relaxed the lowest that it found, with the ceramic's lower half held and the film's outer layers rigid. There is no dipole correction. The film was laid on two reconstructions. The first is from a search of the face's smallest cell, and the second is the lowest that fits this cell from further searches, of larger cells too. The work is counted from the more stable interface, which is the second, to the lower of the two bare slabs and of the two free films. The structures, the distances and the work before the sides relax are that interface's. The metal's surface energy is for the film's own strain, by r²SCAN+rVV10, with its own PAW datasets and a smooth cutoff centred on 420 eV. The crystal was strained in the plane as the film is, and its planes' spacing was relaxed. A slab of eight such planes, with one cell in the plane and so no room to reconstruct, was relaxed, and counted from that crystal. With no strain that method gives 1.26 J/m², against 1.29 at 450 eV in the DFT code. Each material's crystal and the ceramic's surface energy were calculated once beforehand, and aren't among this design's timed runs. The crystals are from the DFT code, and a surface energy whose method isn't given above is from the DFT code.", "check_against_measurements": {"summary": "The work of adhesion was compared with published wetting, mostly read at second hand (Harding 1970, Ogino 1973, Li 1992, Gladkikh 2015, and others). Nearly all is of liquid drops, whose works were divided by 0.78, the median ratio of the liquids' measured tensions to the calculated surface energies. On 46 pairs, changes were 0.73 J/m² off, against 0.84 for predicting none, but changes of substrate alone were no better than predicting none, and Fe, Co and Ni on silica came out about 1 J/m² too low. So the least change is supported only for a change of metal. A single contact angle, fitted to all pairs, does better, at 0.60. Pairs that reacted in the laboratory were left out, though some are allowed here, such as Ti on MgO. The angle was not scored, and the height and the barrier are unchecked. Three pairs that were found later, on Y₂O₃ and BaTiO₃, were missed by 0.4 to 0.6 J/m², and leave those figures nearly as they are. Only 16 of the listed crystals were compared, so the rest are unchecked, as are films of Sb, Bi and compounds.", "properties": {"work of adhesion": {"bar": "missed, with an error in a change of 0.73 J/m² where at most 0.45 was allowed, and 73% of signs right where 80% were needed", "least_change_taken_as_resolved": "0.8 J/m²"}}, "failed": {"a work of adhesion's change between two substrates": "an error in a change of 0.68 J/m², against a bar of 0.45 and 0.60 for predicting no change"}}, "caution": "Some of these results are doubtful; see the notes after them.", "work_of_adhesion_J_per_m2": 0.28, "work_to_part_J_per_m2": 0.28, "work_to_part_before_sides_relax_J_per_m2": 0.28, "work_to_part_by_PET_MAD_J_per_m2": 0.19, "given_back_as_sides_relax_J_per_m2": {"film": 0.0, "ceramic": 0.0}, "contact_angle_degrees": 142, "metal_surface_energy_J_per_m2": 1.3, "ceramic_surface_energy_mean_of_both_faces_J_per_m2": null, "first_layer_above_highest_ceramic_atom_angstrom": 2.67, "first_layer_to_nearest_ceramic_atom": {"Ag–Si": {"least_angstrom": 3.77, "mean_angstrom": 4.2, "film_atoms": 6, "film_atoms_near_the_least": 3, "near_means_within_angstrom": 0.35}, "Ag–O": {"least_angstrom": 2.69, "mean_angstrom": 3.47, "film_atoms": 6, "film_atoms_near_the_least": 3, "near_means_within_angstrom": 0.35}}, "in_the_top_angstrom_of_a_cell_of_the_bare_face": "3 O and 2 Si, for the reconstruction under the film", "area_angstrom2": 52.5, "film_principal_strains": [0.0936, -0.0363], "angle_as_laid_between_film_shortest_in_plane_bond_and_face_shortest_repeat_degrees": 23.7, "k_mesh": [4, 4, 1], "electron_barrier_with_HSE06_edges_eV": 2.04, "ceramic_HSE06_gap_on_its_mesh_eV": 7.63, "barrier_range_over_the_middle_atoms_eV": 0.46, "barrier_definition": "The bulk's HSE06 conduction edge, lined up on the electrostatic potential at the slab's middle atoms, less the slab's r²SCAN+rVV10 Fermi level. The range is the span of those atoms' line-ups. That span is between single sites of a thin, relaxed slab, and isn't the mean's error. In 173 test designs the innermost atoms alone moved the mean by at most about 0.25 eV.", "crystals": ["SiO₂ is indexed in P41212, with a = 4.897 Å, c = 6.746 Å, as DFT relaxed it. It started from the Crystallography Open Database's entry 9009686, which PET-MAD relaxed first."], "structure_relaxed_by_PET_MAD": {"cell_angstrom": [[6.925, 0.0, 0.0], [-3.463, 7.583, 0.0], [0.0, 0.0, 31.327]], "elements": ["Si", "O", "O", "O", "Si", "O", "O", "O", "Si", "O", "Si", "O", "Si", "O", "O", "O", "Si", "O", "O", "O", "Si", "O", "Si", "O", "Si", "O", "O", "O", "Si", "O", "O", "O", "Si", "O", "Si", "O", "Si", "O", "O", "O", "Si", "O", "O", "O", "Si", "O", "Si", "O", "Ag", "Ag", "Ag", "Ag", "Ag", "Ag", "Ag", "Ag", "Ag", "Ag", "Ag", "Ag", "Ag", "Ag", "Ag", "Ag", "Ag", "Ag", "Ag", "Ag", "Ag", "Ag", "Ag", "Ag"], "positions_angstrom": [[4.87, 2.553, 6.587], [4.514, 3.784, 5.529], [-0.776, 6.009, 5.5], [5.914, 1.303, 6.311], [-2.127, 5.378, 5.773], [3.436, 1.876, 6.882], [-1.386, 3.483, 7.754], [3.511, 6.26, 6.253], [6.654, 0.058, 7.12], [1.288, 3.142, 7.768], [2.195, 1.812, 7.914], [1.179, 0.565, 7.672], [0.019, 3.789, 8.517], [0.3, 5.366, 8.651], [2.214, 7.22, 8.347], [2.909, 1.812, 9.36], [1.39, 6.3, 9.413], [-0.203, 3.077, 9.958], [2.387, 5.367, 10.265], [0.516, 7.231, 10.412], [3.456, 1.141, 10.718], [4.715, 4.555, 10.861], [-1.303, 3.244, 11.119], [4.715, 1.932, 11.377], [3.463, 5.339, 11.508], [-2.977, 6.81, 11.941], [2.325, 1.106, 11.833], [-0.601, 3.446, 12.594], [1.43, 0.206, 12.784], [2.637, 4.708, 12.761], [-1.141, 6.925, 13.856], [0.559, 1.268, 13.592], [-0.103, 2.683, 13.918], [2.104, 6.171, 15.043], [2.284, 4.674, 14.327], [1.004, 3.703, 14.608], [-1.138, 7.069, 15.468], [3.373, 0.713, 15.848], [5.599, 2.192, 14.917], [3.662, 4.143, 15.02], [4.735, 1.601, 16.159], [-1.14, 5.496, 16.101], [5.554, 0.441, 17.007], [4.598, 3.01, 17.073], [4.46, 4.517, 16.382], [0.866, 0.006, 15.948], [2.944, 6.83, 16.299], [3.409, 5.516, 17.21], [4.502, 3.058, 19.806], [8.529, 1.8, 19.851], [3.358, 5.594, 19.813], [7.368, 4.327, 19.858], [2.182, 8.114, 19.805], [6.229, 6.859, 19.84], [6.499, 2.422, 21.778], [3.644, 1.174, 21.775], [5.348, 4.953, 21.779], [2.497, 3.705, 21.771], [4.195, 7.48, 21.775], [1.34, 6.23, 21.773], [4.498, 3.063, 23.79], [8.538, 1.799, 23.79], [3.344, 5.59, 23.79], [7.384, 4.326, 23.79], [2.19, 8.118, 23.79], [6.23, 6.854, 23.79], [6.518, 2.431, 25.827], [3.633, 1.167, 25.827], [5.364, 4.958, 25.827], [2.478, 3.695, 25.827], [4.21, 7.486, 25.827], [1.324, 6.222, 25.827]]}, "structure_relaxed_by_DFT": {"cell_angstrom": [[6.925, 0.0, 0.0], [-3.463, 7.583, 0.0], [0.0, 0.0, 31.327]], "elements": ["Si", "O", "O", "O", "Si", "O", "O", "O", "Si", "O", "Si", "O", "Si", "O", "O", "O", "Si", "O", "O", "O", "Si", "O", "Si", "O", "Si", "O", "O", "O", "Si", "O", "O", "O", "Si", "O", "Si", "O", "Si", "O", "O", "O", "Si", "O", "O", "O", "Si", "O", "Si", "O", "Ag", "Ag", "Ag", "Ag", "Ag", "Ag", "Ag", "Ag", "Ag", "Ag", "Ag", "Ag", "Ag", "Ag", "Ag", "Ag", "Ag", "Ag", "Ag", "Ag", "Ag", "Ag", "Ag", "Ag"], "positions_angstrom": [[4.87, 2.553, 6.587], [4.514, 3.784, 5.529], [-0.776, 6.009, 5.5], [5.914, 1.303, 6.311], [-2.127, 5.378, 5.773], [3.436, 1.876, 6.882], [-1.386, 3.483, 7.754], [3.511, 6.26, 6.253], [6.654, 0.058, 7.12], [1.288, 3.142, 7.768], [2.195, 1.812, 7.914], [1.179, 0.565, 7.672], [0.019, 3.789, 8.517], [0.3, 5.366, 8.651], [2.214, 7.22, 8.347], [2.909, 1.812, 9.36], [1.39, 6.3, 9.413], [-0.203, 3.077, 9.958], [2.387, 5.367, 10.265], [0.516, 7.231, 10.412], [3.456, 1.141, 10.718], [4.715, 4.555, 10.861], [-1.303, 3.244, 11.119], [4.715, 1.932, 11.377], [3.463, 5.339, 11.508], [-2.982, 6.818, 11.906], [2.31, 1.104, 11.807], [-0.588, 3.456, 12.572], [1.421, 0.205, 12.778], [2.643, 4.694, 12.741], [-1.15, 6.925, 13.83], [0.537, 1.274, 13.55], [-0.103, 2.692, 13.912], [2.11, 6.179, 15.0], [2.295, 4.676, 14.323], [1.014, 3.701, 14.581], [-1.135, 7.07, 15.456], [3.375, 0.726, 15.791], [5.599, 2.204, 14.884], [3.673, 4.144, 14.992], [4.735, 1.61, 16.139], [-1.137, 5.496, 16.06], [5.556, 0.446, 16.956], [4.604, 3.015, 17.031], [4.462, 4.523, 16.37], [0.864, 0.014, 15.903], [2.947, 6.834, 16.276], [3.407, 5.522, 17.165], [4.497, 3.049, 19.842], [8.532, 1.787, 19.824], [3.347, 5.582, 19.85], [7.371, 4.316, 19.829], [2.187, 8.108, 19.842], [6.233, 6.848, 19.824], [6.517, 2.421, 21.745], [3.628, 1.158, 21.744], [5.362, 4.949, 21.745], [2.473, 3.684, 21.74], [4.21, 7.478, 21.745], [1.322, 6.212, 21.744], [4.496, 3.054, 23.701], [8.535, 1.79, 23.701], [3.341, 5.581, 23.701], [7.381, 4.317, 23.701], [2.187, 8.109, 23.701], [6.227, 6.845, 23.701], [6.516, 2.422, 25.739], [3.63, 1.158, 25.739], [5.361, 4.949, 25.739], [2.476, 3.685, 25.739], [4.207, 7.477, 25.739], [1.322, 6.213, 25.739]]}, "notes_on_the_results": {"warnings": ["The face's reconstructions come from short searches, so the film or the bare face may prefer yet another.", "To fit the cell, the film's area is enlarged by over 5%, and it's strained by over 7% in one direction, far more than a thick film would hold. The metal's surface energy is that strained film's. The comparison with measurements used unstrained ones, so it doesn't test this one.", "The work to part, the contact angle and any cap on the work of adhesion are the strained film's too. A thick film or a drop would shed the strain, and its values would need a less strained cell."], "why_null": "Values of ceramic_surface_energy_mean_of_both_faces_J_per_m2 that aren't known to be sound are left out."}, "run_times": ["search of a film's placings with PET-MAD (72 atoms): 63 s on 16 vCPUs (AMD EPYC).", "r²SCAN+rVV10 relaxation of a slab, 5 runs (24 to 72 atoms): 107 to 615 s each on 16 vCPUs (AMD EPYC, Intel Xeon).", "r²SCAN+rVV10 single point of a bare slab, 2 runs (48 atoms): 17 to 40 s each on 16 vCPUs (AMD EPYC, Intel Xeon).", "r²SCAN+rVV10 single point of a bare film in the DFT code, 2 runs (24 atoms): 21 to 57 s each on 16 vCPUs (AMD EPYC, Intel Xeon).", "r²SCAN+rVV10 single point of a joined cell, 2 runs (72 atoms): 84 to 86 s each on 16 vCPUs (Intel Xeon).", "r²SCAN+rVV10 single point of a crystal (12 atoms): 40 s on 16 vCPUs (Intel Xeon).", "HSE06 single point of a crystal (12 atoms): 16 s on 16 vCPUs (Intel Xeon).", "search of a film's placings with PET-MAD (72 atoms): 70 s on 16 vCPUs (Intel Xeon).", "r²SCAN+rVV10 relaxation of a joined cell (72 atoms): 166 s on 16 vCPUs (Intel Xeon).", "r²SCAN+rVV10 relaxation of a bare slab, 2 runs (48 atoms): 42 to 53 s each on 16 vCPUs (Intel Xeon).", "r²SCAN+rVV10 relaxation of a bare film in the DFT code, 2 runs (24 atoms): 69 to 95 s each on 16 vCPUs (Intel Xeon).", "r²SCAN+rVV10 relaxation of a metal's crystal and slab, 2 runs (8 atoms): 37 to 74 s each on 16 vCPUs (Intel Xeon)."]}